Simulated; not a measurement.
{"formula": "ZrPt2Zn2", "space_group": "P2_1/m", "property": "relaxed structure and formation energy", "method": {"name": "r²SCAN", "program": "our DFT code", "known_error": "On alloys and other crystals with few anions or none in our tests, it missed measured formation enthalpies by 0.05 eV per atom and volumes by 1.5% on average. Its competing phases and elements may have used any of our builds. Put on one zero, their energies agreed within 0.13 meV per atom in nine of ten, but about one magnetic run in fifty ended in another state."}, "notes": ["A learned potential took the relaxation's first steps, and DFT finished it. No distortion of lower symmetry was looked for, except any that an order of spins or orbitals brings, so the crystal may be unstable against one.", "The values with spin–orbit coupling rest on a further run, with no atom moved. All the others leave it out. In our tests on six compounds, our DFT code and VASP differed by 0.01 eV per atom on average in the coupling's effect on the formation energy.", "The hull is built from a list of measured and predicted phases of these elements, in the same method. Most of those were relaxed by a learned potential and then loosely by DFT, which in a few left the potential's cell as it was.", "In our tests the cohesive energies of 22 transition metals missed by 0.4 eV per atom on average, and a compound carries its elements' errors in proportion.", "The states at the Fermi level are averaged over about 0.1 eV.", "A label such as Pt1 counts that element's sites, in the structure's order.", "The formation energy is relative to ω-Zr (lower in r²SCAN than its usual form), fcc Pt and hcp Zn.", "Our list of phases has no other structure of this formula, so none was compared."], "structure": {"cell": {"a": 4.835, "b": 4.675, "c": 7.302, "beta": 106.33}, "sites": [["Zr", "2e", 0.0763, 0.25, 0.3052], ["Pt", "2e", 0.6652, 0.25, 0.4801], ["Pt", "2e", 0.8729, 0.25, 0.8982], ["Zn", "2e", 0.3099, 0.25, 0.7129], ["Zn", "2e", 0.4618, 0.25, 0.082]], "relaxed_in": "r²SCAN", "before_relaxation": {"source": "a calculated one from the Alexandria database", "space_group": "P2_1/m", "cell": {"a": 4.862, "b": 4.737, "c": 7.371, "beta": 106.68}, "sites": [["Zr", "2e", 0.078, 0.25, 0.3045], ["Pt", "2e", 0.6689, 0.25, 0.4825], ["Pt", "2e", 0.8737, 0.25, 0.8982], ["Zn", "2e", 0.3036, 0.25, 0.7107], ["Zn", "2e", 0.4642, 0.25, 0.0831]]}}, "values": {"formation_energy_eV_per_atom": -0.796, "energy_above_hull_meV_per_atom": 26, "cohesive_energy_eV_per_atom": 4.79, "band_gap_eV": 0.0, "states_at_fermi_level_per_eV_per_atom": 0.33, "unenhanced_sommerfeld_coefficient_mJ_per_K2_per_mol_of_atoms": 0.79, "density_g_per_cm3": 12.83, "volume_Å3_per_atom": 15.84, "magnetic_order": "none", "formation_energy_with_spin_orbit_eV_per_atom": -0.777, "band_gap_with_spin_orbit_eV": 0.0, "states_at_fermi_level_with_spin_orbit_per_eV_per_atom": 0.34, "dimensions_of_bonding": 3, "is_polar": false, "nearest_neighbours_Å": {"Zn–Zn": 2.59, "Zr–Pt": 2.65, "Pt–Zn": 2.68}, "neighbours": {"Zr": "7 Pt at 2.65 to 2.90 Å and 5 Zn at 2.80 to 2.97 Å [anticuboctahedron]", "Pt1": "4 Zr (1 at 2.65, 1 at 2.77 and 2 at 2.90 Å), 5 Zn at 2.74 to 3.10 Å and 3 Pt (2 at 2.89 and 1 at 2.93 Å) [anticuboctahedron]", "Pt2": "6 Zn at 2.68 to 2.87 Å, 3 Zr (2 at 2.82 and 1 at 2.86 Å) and 3 Pt (2 at 2.86 and 1 at 2.93 Å) [anticuboctahedron]", "Zn1": "3 Zn (1 at 2.59 and 2 at 2.83 Å), 6 Pt at 2.68 to 3.10 Å and 3 Zr (1 at 2.87 and 2 at 2.97 Å) [anticuboctahedron]", "Zn2": "5 Zn (1 at 2.59, 2 at 2.70 and 2 at 2.83 Å), 5 Pt (1 at 2.69, 2 at 2.79 and 2 at 2.87 Å) and 2 Zr at 2.80 and 2.96 Å [anticuboctahedron]"}, "shortest_distances_of_other_pairs_Å": {"Zr–Zr": 3.91}, "lowest_mixture_of_other_formulas": [{"formula": "ZrPt2Zn", "space_group": "Pmmn", "share_of_atoms": 0.533, "formation_energy_eV_per_atom": -0.978, "structure_is_from": "OQMD"}, {"formula": "PtZn3", "space_group": "I4/mmm", "share_of_atoms": 0.267, "formation_energy_eV_per_atom": -0.441, "structure_is_from": "the Materials Project"}, {"formula": "ZrPtZn", "space_group": "Cmcm", "share_of_atoms": 0.2, "formation_energy_eV_per_atom": -0.914, "structure_is_from": "Alexandria"}], "energy_above_that_mixture_meV_per_atom": 26}, "notes_on_the_results": {"notes": ["The relaxed crystal is itself among the listed phases, one from Alexandria.", "No lower state came from starting with parallel or opposed spins."]}, "run_times": {"relaxation_and_ground_state": ["The learned potential PET-MAD, first guess at the structure, which DFT may not use (10 atoms): 11 s on 4 vCPUs (AMD EPYC).", "Our DFT code, r²SCAN single point, 2 runs (10 atoms): 12 s (192 k-points, light settings) and 16 s (60 k-points, spin-polarised) on 4 vCPUs (AMD EPYC).", "Our DFT code, r²SCAN single point, 9 runs: from 8 s (10 atoms, 192 k-points, spin-polarised, light settings) to 19 s (20 atoms, 96 k-points, spin-polarised, light settings) on 16 vCPUs (AMD EPYC), summing to 1.9 min.", "Our DFT code, r²SCAN relaxation (10 atoms, 240 k-points, 6 steps): 13 s on 16 vCPUs (AMD EPYC).", "Our DFT code, r²SCAN single point with band energies (10 atoms, 288 k-points, bands at 391 k-points): 13 s on 16 vCPUs (AMD EPYC).", "Our DFT code, r²SCAN single point with density of states (10 atoms, 120 k-points, 960-point k-mesh for the density of states): 11 s on 16 vCPUs (AMD EPYC).", "Our DFT code, r²SCAN+SOC single point with density of states (10 atoms, 120 k-points, 960-point k-mesh for the density of states): 40 s on 16 vCPUs (AMD EPYC).", "Together these used 53 vCPU-minutes."]}}